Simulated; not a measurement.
{"formula": "LiCaAlF6", "space_group": "P-31c", "property": "relaxed structure and ground state", "method": {"name": "revPBE+D3", "program": "dft", "in_general": "The crystal is relaxed with density functional theory in a plane-wave PAW code, using revPBE+D3, with spin. That is revPBE, a GGA functional, with the D3(BJ) correction for dispersion forces. DFT starts from a learned potential's guess (PET-MAD or PET-OMat) where that lies near the starting structure, and from the starting structure too where the guess goes far. A few collinear magnetic orders are tried wherever a moment survives, and the relaxation keeps the starting symmetry unless such an order lowers it. All this is at 0 K, for perfectly ordered crystals, without zero-point energy, spin–orbit coupling or a Hubbard U."}, "values": {"volume_Å3_per_atom": 11.99, "density_g_per_cm3": 2.89, "formation_energy_eV_per_atom": -3.527, "band_gap_eV": 7.99, "least_direct_gap_eV": 8.02, "magnetic_order": "none"}, "structure": {"cell": {"a": 5.066, "c": 9.706}, "sites": [["Li", "2c", "1/3", "2/3", 0.25], ["Ca", "2b", 0, 0, 0], ["Al", "2d", "2/3", "1/3", 0.25], ["F", "12i", 0.0295, 0.376, 0.6424]], "relaxed_in": "revPBE+D3", "starting_structure": "a measured one from the Crystallography Open Database", "before_relaxation": {"space_group": "P-31c", "cell": {"a": 5.007, "c": 9.642}, "sites": [["Li", "2c", "1/3", "2/3", 0.25], ["Ca", "2b", 0, 0, 0], ["Al", "2d", "2/3", "1/3", 0.25], ["F", "12i", 0.0311, 0.3769, 0.6434]]}}, "measured": ["Measured at an unlisted temperature: a = 5.007 Å and c = 9.642 Å (Crystallography Reports 38, 446, 1993; COD 9012618). The relaxed volume is 3.0% larger. In the measured cell, the relaxed fractional coordinates put every atom within 0.02 Å of its measured place."], "notes_on_the_results": {"notes": ["Relaxed LiCaAlF₆: space group P-31c, 18 atoms in the primitive cell, 11.99 Å³ per atom, 2.89 g/cm³", "Neighbours: Li has 6 F at 2.03 Å [LiF₆ octahedron, angles 77 to 96°]. Ca has 6 F at 2.30 Å [CaF₆ octahedron]. Al has 6 F at 1.83 Å [AlF₆ octahedron]. F has 1 Al at 1.83 Å, 1 Li at 2.03 Å and 1 Ca at 2.30 Å. The shortest Li–Al distance is 2.93 Å, Li–Ca 3.80 Å and Ca–Al 3.80 Å.", "Formation energy: −3.527 eV per atom, from bcc Li (space group Im-3m), fcc Ca (space group Fm-3m), fcc Al (space group Fm-3m) and F₂ molecules.", "Magnetism: no moments survive from a start with parallel spins.", "Band gap (revPBE+D3): 7.99 eV, indirect, from a point near k = (0.33, 0.04, 0) to Γ. The least direct gap is 8.02 eV, at Γ. Here k is in the reciprocal axes of the conventional cell."]}, "run_times": {"this_calculation": ["revPBE+D3 single point, 2 runs (18 atoms): 7 s (256 k-points) and 16 s (48 k-points, spin-polarised) on 4 vCPUs.", "revPBE+D3 relaxation (18 atoms, 48 k-points, 5 steps): 6 s on 4 vCPUs (AMD EPYC).", "revPBE+D3 single point with band energies, 2 runs (18 atoms, 48 k-points): 10 s (bands at 15 k-points) and 19 s (bands at 51 k-points) on 4 vCPUs (Intel Xeon).", "s-dftd3, D3 dispersion energies at several volumes (18 atoms): 1 s on 4 vCPUs (AMD EPYC).", "Together these used 3.9 vCPU-minutes."]}}